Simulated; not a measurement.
{"formula": "TiTe3O8", "space_group": "Ia-3", "property": "band gap", "method": {"name": "HSE06, without phonons or spin–orbit coupling, but for the values that name the coupling", "program": "dft"}, "notes": ["The change that spin–orbit coupling makes to the gap is from HSE06 made self-consistent with it.", "Coordinates of k are in the reciprocal axes of the conventional cell."], "structure": {"cell": {"a": 11.061}, "sites": [["Ti", "8a", 0, 0, 0], ["Te", "24d", 0.2071, 0, 0.25], ["O", "16c", 0.1721, 0.1721, 0.1721], ["O", "48e", 0.061, 0.1334, 0.599]], "relaxed_in": "r²SCAN", "starting_structure": "a measured one from the Crystallography Open Database"}, "values": {"band_gap_eV": 4.13, "gap_type": "direct", "valence_top_at": "Γ", "conduction_bottom_at": "Γ", "least_direct_gap_eV": 4.13, "band_gap_with_spin_orbit_eV": 4.06, "least_direct_gap_with_spin_orbit_eV": 4.06}, "ground_state": {"method": "r²SCAN", "program": "dft", "energy_above_hull_meV_per_atom": 0, "band_gap_eV": 3.16, "band_gap_with_spin_orbit_eV": 3.11, "magnetic_order": "none"}, "notes_on_the_results": {"notes": ["The valence bands are as high at a point near k = (0.27, 0, 0), to within 0.01 eV."], "on_the_method": {"known_error": "In our tests on 35 oxides of early transition metals to which it gave over 4 eV, HSE06's gap was always wider than the measured one, mostly an edge of absorption, by 1.0 eV on average."}}, "run_times": {"this_property": ["HSE06 single point with band energies, 2 runs (48 atoms, 2×2×2 k-mesh): 37 s (bands at 1 k-point) and 60 s (bands at 2 k-points) on 16 vCPUs (AMD EPYC).", "HSE06+SOC single point with band energies (48 atoms, 2×2×2 k-mesh, bands at 1 k-point): 13 min on 8 vCPUs (AMD EPYC).", "Together these used 2.2 vCPU-hours."]}}